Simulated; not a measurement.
{"series": "Knocking atoms off Si(100)-(2×1), with one OH and one H on each dimer, and every OH on the same side of the row, then modified (OH replaced by F: 4 in the cell, or 3.4 per nm²), along the normal", "what_changes": "the kicked atoms", "about": "These values are gathered from the members' own records, and the series may have further members that aren't given here. A pair of members is compared in the methods that have both. The methods disagree on it if two put it in opposite orders, each by more than any stated margin, and it's otherwise too close to tell if one is within that margin. Signs are counted likewise. A percentage is null where the mean size is within the margin. Agreement between methods doesn't show that they're right.", "quantities": [{"quantity": "the least kick that takes it off, in eV", "methods_and_checks": ["Molecular dynamics in r²SCAN in VASP, on few k-points, with each threshold found to within 3%. Where surfaces are compared, each has one site, chosen for its few bonds to the host, and beside a foreign atom if any is. It needn't be the easiest site. A group's atoms all get the same velocity, and the threshold for a recoil of just one of them could be quite different. A sample was searched again in other functionals. Three thresholds in r²SCAN were checked against electron-beam damage. A threshold's largest part is the energy to free an atom, which was checked by 24 elements' cohesive energies, without zero-point or spin–orbit terms. In r²SCAN those are a mean of 0.36 eV (6%) off, and the differences between elements 0.51 eV (25%), of which 94% have the right sign. The three thresholds meet the marks that were set beforehand, but those differences miss theirs, of 20%, so a comparison between elemental solids is rough."], "members": [{"member": "F from atom 79, with 1 bond to Si", "r²SCAN": 6.7}, {"member": "SiF from atom 65, with 3 bonds to Si", "note": "After a weaker kick it comes back while moving fast sideways, and might then bounce off.", "r²SCAN": 8.44, "PBEsol": 8.3, "RPBE": 7.57}]}, {"quantity": "the frozen removal energy, in eV", "methods_and_checks": ["In VASP, on few k-points. The energy to take the kicked atoms far away with every atom frozen, theirs and the slab's, as single points on the r²SCAN structure. The slab and the free atoms are each neutral, and each the lowest that a few starting spins led to. The other methods start from r²SCAN's electronic states, and only rVV10 has long-range dispersion. Nothing relaxes, so it's more than a desorption energy. It can't be measured."], "members": [{"member": "F from atom 79, with 1 bond to Si", "r²SCAN": 5.8, "r²SCAN+rVV10": 5.84, "PBEsol": 6.17, "RPBE": 5.58, "HSE06": 5.7}, {"member": "SiF from atom 65, with 3 bonds to Si", "r²SCAN": 6.39, "r²SCAN+rVV10": 6.57, "PBEsol": 6.39, "RPBE": 5.68, "HSE06": 6.46}], "agreement": {"margin": 0.1, "all methods": {"on_each_member's_sign": {"agree": 2, "disagree": 0}, "on_each_pair's_order": {"agree": 0, "disagree": 0, "too_close_to_tell": 1}}, "r²SCAN+rVV10 against r²SCAN": {"on_each_member's_sign": {"agree": 2, "disagree": 0}, "on_each_pair's_order": {"agree": 1, "disagree": 0}, "mean_difference": 0.11, "mean_absolute_difference_as_percent_of_the_mean_size": 1.8, "mean_absolute_difference_in_changes_between_members_as_percent_of_their_mean_size": 23.7}, "PBEsol against r²SCAN": {"on_each_member's_sign": {"agree": 2, "disagree": 0}, "on_each_pair's_order": {"agree": 1, "disagree": 0}, "mean_difference": 0.185, "mean_absolute_difference_as_percent_of_the_mean_size": 3.0, "mean_absolute_difference_in_changes_between_members_as_percent_of_their_mean_size": 62.7}, "RPBE against r²SCAN": {"on_each_member's_sign": {"agree": 2, "disagree": 0}, "on_each_pair's_order": {"agree": 0, "disagree": 0, "too_close_to_tell": 1}, "mean_difference": -0.465, "mean_absolute_difference_as_percent_of_the_mean_size": 7.6, "mean_absolute_difference_in_changes_between_members_as_percent_of_their_mean_size": 83.1}, "HSE06 against r²SCAN": {"on_each_member's_sign": {"agree": 2, "disagree": 0}, "on_each_pair's_order": {"agree": 1, "disagree": 0}, "mean_difference": -0.015, "mean_absolute_difference_as_percent_of_the_mean_size": 1.4, "mean_absolute_difference_in_changes_between_members_as_percent_of_their_mean_size": 28.8}}}]}